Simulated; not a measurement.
{"formula": "ZnInGaO4", "space_group": "R3m", "property": "point defect", "of": {"defect": "La on In's site"}, "method": {"name": "DD-RSH-CAM supercell at one k-point, with the atoms relaxed from where r²SCAN left them after a search in PBEsol, and corrected for its size, with r²SCAN's changes of energy in a larger supercell of 175 atoms", "program": "VASP 6.6.1, with our DFT code for the band gap and the permittivities, and pydefect 0.10.1 for the correction", "known_error": "This sort of defect wasn't checked systematically, but donors' levels deeper than 0.1 eV were 0.4 eV from measured ones on average, and anion vacancies' 0.2 eV; those tests had no larger supercell and no relaxation in the hybrid. This method failed a later check on impurities of many sorts, though it would have passed without the cases in Ge. It missed 6 of 24 measured levels, and we allowed at most a fifth. With each missed one put at a band edge, it was off by 19% of the gap on average, and a guess of mid-gap by 28%. That leaves out 82 more, which it hadn't settled or hadn't been run for. Of the 17 in hosts other than Ge it missed 3, and was off by 14%, against that guess's 25%."}, "notes": ["Charges from +2 to −2 were calculated, in a supercell of 63 atoms whose images lie 9.9 Å apart. There, at one mean-value k-point, away from Γ, VASP relaxed 25 defect structures with PBEsol, and then, with r²SCAN, the best at each charge that the defect held. A relaxation stops, often at its first step in the second functional, once it is predicted to gain under 4 meV more in the first or 8 meV in the second, and that gain is counted. One that runs out of steps may have up to 50 meV left. The size correction (after Kumagai and Oba) uses a static permittivity of 9.4 to 13.0 by axis.", "An electron that might trap itself beside it wasn't sought. This La has no valence electron left to give once the defect's charge is 0, so at +2 the further holes are on the host's atoms. Only the nearest neighbours are listed, so longer bonds may be left out.", "In our tests on nine oxides of Zn, Cd or main-group metals, DD-RSH-CAM's gap was always wider than the measured one, by 0.7 eV on average. So this gap may be too wide, and levels may lie nearer one edge or both than is given.", "The remaining notes are on the crystal's structure and ground state.", "The gap of an oxide of Zn, Cd, In or tetravalent Sn in r²SCAN is often half the real one."], "caution": "Some of these results are doubtful; see the notes after them.", "structure": {"cell": {"a": 3.311, "c": 25.764}, "sites": [["Zn", "3a", 0, 0, 0], ["In", "3a", 0, 0, 0.2157], ["Ga", "3a", 0, 0, 0.4316], ["O", "3a", 0, 0, 0.0977], ["O", "3a", 0, 0, 0.3553], ["O", "3a", 0, 0, 0.5074], ["O", "3a", 0, 0, 0.9235]], "relaxed_in": "r²SCAN", "starting_structure": "a calculated one from the Materials Project"}, "values": {"host_band_gap_eV": 4.47, "stable_charges": null, "transition_levels": [{"charges": "+2/+1", "above_valence_band_eV": null, "below_conduction_band_eV": null}, {"charges": "+1/0", "above_valence_band_eV": null, "below_conduction_band_eV": null}]}, "ground_state": {"method": "r²SCAN", "program": "our DFT code", "energy_above_hull_meV_per_atom": 22, "magnetic_order": "none"}, "notes_on_the_results": {"notes": ["VASP then relaxed the perfect cell and three of the defect's structures in DD-RSH-CAM, on the same lattice. The perfect cell's atoms moved by up to 0.02 Å, which gained 0.05 eV, and the defect's structures were given the same moves beforehand. The valence-band top is the perfect cell's highest level, moved by r²SCAN's step from its k-point to the true top. The gap of 4.47 eV is DD-RSH-CAM's by our DFT code on r²SCAN's structure, plus the 0.05 eV by which relaxing widened it at the cell's k-point. DD-RSH-CAM's share of exact exchange falls from 100% at short range to 24% at long range, which is the inverse of the crystal's electronic permittivity, and is half way between at 0.3 Å.", "The study in r²SCAN has these doubts. A hole traps itself beside it by 0.34 eV, and in the perfect crystal by perhaps 0.25 eV, so the defect hardly binds it, and the energy and levels at a charge of +1 aren't counted. The hybrid started only from its structures, so a level beside a charge of +1 isn't settled here either.", "With r²SCAN, VASP also relaxed the states that are stable or nearly so in a larger supercell, of 175 atoms whose images lie 12.8 Å apart, and corrected them likewise. That changed their energies by −0.03 eV at +1 and −0.10 eV at 0. DD-RSH-CAM wasn't run in that cell, and its energies at those charges are given the same changes.", "As the Fermi level rises through the gap, the defect's charge seems to go from +2 to +1, then 0. (+2/+1) isn't settled, and came out 0.29 eV above the valence-band top and 4.18 eV below the conduction-band bottom. (+1/0) isn't settled, and came out 1.04 eV above the valence-band top and 3.43 eV below the conduction-band bottom. No negative state was found to be stable in the gap.", "Counting from the valence-band top, the study from r²SCAN's energies, in HSE06's gap of 3.0 eV, has (+1/0) at 0.34 eV. That puts (+1/0) 2.67 eV below HSE06's conduction-band bottom. That study's energy at a charge of +1 isn't plain r²SCAN's, whose self-interaction tends to spread a carrier. The trapped hole's energy is taken from its orbital, as calculated in the same structure without that carrier. Not all of that study's levels are settled.", "At a charge of 0, it has 7 O at 2.36 to 2.80 Å, where In had 6 O at 2.18 Å. At a charge of +1, with one unpaired electron and 84% of the atoms' spin on one O, it has 7 O at 2.26 to 2.71 Å, where In had 6 O at 2.18 Å. At a charge of +2, it has 7 O at 2.24 to 2.68 Å, where In had 6 O at 2.18 Å, and lies 0.8 Å off the site, and 2 O atoms have moved 0.9 to 1.0 Å off their sites, and two O have formed a bond of 1.47 Å.", "The defect's own relaxation in DD-RSH-CAM gained 0.13 eV at +2, 0.52 eV at +1 and 0.01 eV at 0. With self-interaction taken out, the study in r²SCAN traps a hole 0.34 eV from the valence-band top, at a charge of +1. Methods can differ by half an eV or more on such a carrier, even on one structure.", "The following capture's numbers are only for information, and aren't settled, since its level isn't. At a charge of +1 the defect can capture an electron from the conduction-band bottom, which frees 3.43 eV. The atoms then move, by 3.1 amu^½ Å in mass-weighted distance, and give 1.16 eV to phonons, so the emission peaks at 2.28 eV. Of that relaxation, 0.31 eV is the correction for the cell's size, mostly for the ions' polarisation beyond it. The motion and its forces are only those within the cell. By the forces that set off that motion, the phonons' mean energy is 44 meV, and so the Huang–Rhys factor is 26. That makes the band 0.53 eV wide at half its height in the cold, and 0.64 eV at 300 K. The two states' parabolas cross 1.1 eV up, which is the classical barrier to capture without light. Any error in DD-RSH-CAM's gap passes into these energies.", "Where La has a partly filled d or f shell, its levels are less sure, since its starting structures and spins come from semilocal functionals, and a hybrid too can misplace such a shell. That near the valence-band top, and at so high a charge, (+2/+1) may not lie in the gap at all, given the error of the correction for the cell's size.", "This defect has settled charges or levels only in r²SCAN, so no other functional confirms them.", "Across a series of dopants on In's site in this crystal, r²SCAN, HSE06 and DD-RSH-CAM only partly agree on the trend of the levels that all three give as values. Among 10 dopants, 23 pairs of those levels have the same charges and lie at least 5% of the gap apart in some functional, and all three put 18 of these pairs in the same order. That leaves out any level that one of them doesn't settle, on which they may agree less. On whether a dopant can turn positive, negative, both or neither anywhere in the gap, they agree for 10 of the 11 whose stable charges all three give."]}, "run_times": {"this_property": ["Our DFT code, r²SCAN DFPT permittivity and Born charges with their ground state (7 atoms, 256 k-points, further k-points of its own for the field's response): 12 s on 16 vCPUs (AMD EPYC).", "Our DFT code, RPA@r²SCAN dielectric matrix at one q-point with its ground state (7 atoms, 16 k-points, 732 empty bands, 150 eV screening cutoff): 9 s on 4 vCPUs (AMD EPYC).", "Our DFT code, DD-RSH-CAM single point (7 atoms, 121 k-points): 15 s on 16 vCPUs (AMD EPYC).", "Our DFT code, DD-RSH-CAM's screened stand-in single point with band energies (7 atoms, 121 k-points, bands at 3 k-points): 36 s on 16 vCPUs (AMD EPYC).", "Our DFT code, r²SCAN single point (7 atoms, 121 k-points): 4 s on 4 vCPUs (AMD EPYC).", "Our DFT code, HSE06 single point with band energies (7 atoms, 121 k-points, bands at 3 k-points): 31 s on 16 vCPUs (AMD EPYC).", "Our DFT code, r²SCAN single point with band energies (7 atoms, 432 k-points, bands at 4 k-points): 5 s on 4 vCPUs (AMD EPYC).", "Our DFT code, r²SCAN DFPT Γ-point phonons, permittivity and Born charges with their ground state (7 atoms, 256 k-points, further k-points of its own for the field's response): 15 s on 16 vCPUs (AMD EPYC).", "pydefect, finite-size charge corrections, 31 runs: 2 to 4 s each on 4 vCPUs, summing to 67 s.", "Its runs, timed or not, include those on the perfect crystal, and the semilocal search for the defect's structures."]}}